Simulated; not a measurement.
{"formula": "Ni2IrPt2", "space_group": "R-3m", "property": "electric field gradients and quadrupole couplings", "method": {"name": "r²SCAN", "program": "our DFT code", "known_error": "These runs use our DFT code's usual PAW data, as the ground state did."}, "notes": ["The gradients are for atoms at rest. Vzz is the tensor's principal value of largest size. A coupling is the size of eQVzz/h, for the isotope's tabulated quadrupole moment Q (Stone, IAEA, INDC(NDS)-0833, 2021).", "Spin–orbit coupling is left out, which can move the gradients at and beside Ir and Pt. In our tests it moved some heavy elements' by next to nothing, and Bi's in Bi₂Se₃ by over half.", "We haven't compared a gradient at Pt with measurement, so the known error doesn't cover it.", "The gradients are those of the magnetic state, whose order, uneven filling of the orbitals or slight distortion can give a site a gradient or an asymmetry that the structure's symmetry forbids. Where it makes a site's atoms differ, the largest is given. An NQR line leaves out the hyperfine field of that order, which would split it.", "The remaining notes are on the crystal's structure and ground state.", "r²SCAN can give a metal moments that are too large, or that the real one lacks, and can choose the wrong order."], "caution": "Some of these results are doubtful; see the notes after them.", "structure": {"cell": {"a": 2.69, "c": 32.372}, "sites": [["Ni", "6c", 0, 0, 0.397], ["Ir", "3a", 0, 0, 0], ["Pt", "6c", 0, 0, 0.1291]], "relaxed_in": "r²SCAN", "starting_structure": "a calculated one from the Alexandria database"}, "values": {"sites": {"Ni": {"Vzz_1e21_V_per_m2": 1.27, "asymmetry": 0.0, "isotope": "61Ni", "quadrupole_coupling_size_MHz": 4.99, "highest_NQR_line_MHz": 2.5}, "Ir": {"Vzz_1e21_V_per_m2": 4.36, "asymmetry": 0.0, "Vzz_axis": "along c", "isotope": "191Ir", "quadrupole_coupling_size_MHz": 86.0, "highest_NQR_line_MHz": 43.0}, "Pt": {"Vzz_1e21_V_per_m2": 1.87, "asymmetry": 0.0}}}, "ground_state": {"method": "r²SCAN", "program": "our DFT code", "energy_above_hull_meV_per_atom": 104, "magnetic_order": "ferromagnetic"}, "notes_on_the_results": {"notes": ["At Ir, a coarser mesh of k-points changes the gradient by 8%.", "By Löwdin's projections in our DFT code, Ir's d orbitals hold 7.96 electrons, and dxy + dx²−y² − (dxz + dyz)/2 − dz² is −0.20, with z along the axis of Vzz. These counts move charge from anions to cations, so they compare only between sites with like neighbours, and to about 0.03 electron. A positive imbalance makes Vzz more positive, but uneven p orbitals, which aren't counted, often outweigh it.", "The gradient at Pt is what is left of large parts that cancel.", "The gradient at Ir is less sure than the known error says.", "The gradient at Ni is less sure than the known error says. In our repeats of gradients over 0.3 × 10²¹ V/m² that passed our other checks, our DFT code's and VASP's sizes differed by over a quarter at 17 of 48 sites of Ni, against 4% of the sites of most other elements.", "At Ni and Pt, a coarser mesh of k-points may change the gradient by up to a quarter, or by 0.04 × 10²¹ V/m² where it is small."]}, "run_times": {"this_property": ["Our DFT code, r²SCAN single point with electric field gradients (5 atoms, 6,534 k-points, spin-polarised): 33 s on 16 vCPUs (AMD EPYC).", "Our DFT code, r²SCAN single point with electric field gradients on a coarser k-mesh as a check (5 atoms, 3,125 k-points, spin-polarised): 93 s on 4 vCPUs (Intel Xeon).", "Our DFT code, r²SCAN single point (5 atoms, 1,600 k-points, spin-polarised): 80 s on 4 vCPUs (Intel Xeon).", "Together these used 20 vCPU-minutes."]}}